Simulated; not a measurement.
{"formula": "PdB2S4O16", "space_group": "P-1", "property": "large polarons", "method": {"name": "r²SCAN+rVV10, by Fröhlich's model and Feynman's solution of it, from the band masses, the Born charges and the vibrations at Γ, with the response to a field in r²SCAN", "program": "dft", "known_error": "In our tests on six simple semiconductors and halides, the electrons' coupling lay within 20% of the value that follows from measurements in five (listed by Devreese, arXiv:cond-mat/0004497) and was half of it in CuCl (whose measured phonon we took from memory), and holes, edges of d or f bands and compounds of Pb, Bi or Po weren't tested."}, "notes": ["Masses are in electron masses, at the polar phonons' energy from each band edge, and α is the Fröhlich coupling. The model leaves out short-range forces, which can trap a carrier whatever its α.", "Here k is in the reciprocal vectors of the cell that is given.", "The remaining notes are on the crystal's structure and ground state.", "In our tests on compounds of Rh, Ir, Pd, Pt or Au with oxygen or a halogen, the gap in r²SCAN+rVV10 was typically 30 to 50% narrower than HSE06's, which may itself be too wide."], "caution": "Some of these results are doubtful; see the notes after them.", "values": {"electron_frohlich_coupling": 10.7, "electron_polaron_binding_meV": null, "electron_polaron_mass_m_e": null, "hole_frohlich_coupling": 7.91, "hole_polaron_binding_meV": null, "hole_polaron_mass_m_e": null, "mean_longitudinal_polar_phonon_meV": 100}, "structure": {"cell": {"a": 5.294, "b": 7.163, "c": 7.909, "alpha": 73.63, "beta": 78.81, "gamma": 92.91}, "sites": [["Pd", "1a", 0, 0, 0], ["B", "2i", 0.1022, 0.2787, 0.4781], ["S", "2i", 0.0754, 0.4266, 0.7605], ["S", "2i", 0.2669, 1.0117, 0.3128], ["O", "2i", 0.0639, 0.0832, 0.2145], ["O", "2i", 0.1158, 0.4369, 0.3119], ["O", "2i", 0.1074, 0.7366, 0.109], ["O", "2i", 0.168, 0.8069, 0.4468], ["O", "2i", 0.2147, 0.3568, 0.6038], ["O", "2i", 0.2818, 0.1398, 0.4364], ["O", "2i", 0.2648, 0.5151, 0.8257], ["O", "2i", 0.5152, 1.0035, 0.2128]], "relaxed_in": "r²SCAN+rVV10", "starting_structure": "a guess, made by putting other elements into another crystal's structure, and relaxing or resizing it with learned potentials"}, "ground_state": {"method": "r²SCAN+rVV10", "program": "dft", "energy_above_hull_meV_per_atom": 6, "magnetic_order": "none"}, "notes_on_the_results": {"notes": ["ε∞ is 2.69 and ε₀ is 4.57, and 1/ε∞ − 1/ε₀, as a mean over directions, is 0.148. The longitudinal polar modes that screen most lie between 33 and 172 meV. One mean stands for them only roughly.", "Electrons, at the zone-boundary point k = (0, 0, 0.5): the conductivity mass is 23, and α uses ⟨√m⟩² = 38. Summed over the polar modes, α is 10.69, and with a mean phonon of 99 meV the length √(ħ/2mω) is 1.0 Å. The polaron is bound by 1490 meV, and its mass is 8300. With the band's anisotropy, the coupling is taken to add to the polaron's mass as α = 12.59 would in a round band. By direction and band, the masses run from about 14 to 570 or more, so one mass stands for them only roughly. The polaron's binding and mass count as no value, since so strongly coupled a carrier may well trap itself and hop, which a large polaron's model doesn't describe.", "Holes, at the zone-boundary point k = (0.5, 0, 0.5): the conductivity mass is 15, and α uses ⟨√m⟩² = 18. Summed over the polar modes, α is 7.91, and with a mean phonon of 101 meV the length √(ħ/2mω) is 1.4 Å. The polaron is bound by 960 meV, and its mass is 930. With the band's anisotropy, the coupling is taken to add to the polaron's mass as α = 8.93 would in a round band. By direction and band, the masses run from about 8.2 to 40 or more, so one mass stands for them only roughly. The polaron's binding and mass count as no value, since so strongly coupled a carrier may well trap itself and hop, which a large polaron's model doesn't describe."]}, "run_times": {"this_property": ["r²SCAN+rVV10 finite-difference Γ-point phonons with their ground state (23 atoms, 60 k-points): 5.1 min on 16 vCPUs (AMD EPYC).", "r²SCAN DFPT permittivity and Born charges with their ground state (23 atoms, 60 k-points, further k-points of its own for the field's response): 21 s on 16 vCPUs (AMD EPYC).", "r²SCAN+rVV10 single point with band energies, 5 runs (23 atoms, 45 k-points): from 6 s (bands at 1 k-point) to 34 s (bands at 189 k-points) on 16 vCPUs, summing to 81 s.", "Together these used 1.8 vCPU-hours."]}}